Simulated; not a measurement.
{"formula": "CeHBrCl", "space_group": "P-6m2", "property": "band gap", "method": {"name": "HSE06, without phonons or spin–orbit coupling", "program": "dft", "known_error": "We have no test on such magnets, and in our tests on 44 magnetic insulators of 3d metals HSE06 missed the measured gap by 0.7 eV on average."}, "notes": ["Whether the gap is direct is judged in the zone of the magnetic cell, which is 4 times as large as the crystal's primitive cell and folds its bands.", "The remaining notes are on the crystal's structure and ground state.", "r²SCAN leaves the 4f electron of trivalent Ce at the Fermi level, which can make an insulator a metal. A partly filled 4f shell has several states in r²SCAN, and a calculation can end in one that is up to 0.1 eV per atom above the lowest.", "r²SCAN+rVV10 can choose the wrong magnetic order, or give one to a crystal that really has none."], "caution": "The crystal's structure or ground state is in some doubt; see the notes after the results.", "values": {"band_gap_eV": 4.08, "gap_type": "indirect, but nearly direct", "least_direct_gap_eV": 4.1}, "structure": {"cell": {"a": 4.001, "c": 13.405}, "sites": [["Ce", "1a", 0, 0, 0], ["Ce", "1b", 0, 0, 0.5], ["H", "1c", "1/3", "2/3", 0], ["H", "1f", "2/3", "1/3", 0.5], ["Br", "2h", "1/3", "2/3", 0.3542], ["Cl", "2i", "2/3", "1/3", 0.1312]], "relaxed_in": "r²SCAN+rVV10", "starting_structure": "a calculated one from the Open Quantum Materials Database"}, "ground_state": {"method": "r²SCAN+rVV10", "program": "dft", "energy_above_hull_meV_per_atom": 1, "band_gap_eV": 0.8, "magnetic_order": "antiferromagnetic"}, "notes_on_the_results": {"notes": ["The remaining notes are on the crystal's structure and ground state.", "In its magnetic order, a distortion shifts atoms by up to 0.01 Å, which is averaged out in the structure that is given."]}, "run_times": {"this_property": ["HSE06 single point with band energies (32 atoms, 12 k-points, bands at 6 k-points, spin-polarised): 23 min on 32 vCPUs (Intel Xeon)."]}}